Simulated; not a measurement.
{"formula": "K2CoI5", "space_group": "I4mm", "property": "band gap", "method": {"name": "HSE06, without phonons or spin–orbit coupling", "program": "dft", "known_error": "In our tests HSE06 and r²SCAN disagreed on which magnets are half-metals, as on Co₂MnSi and Co₂FeSi, and we have no test of one spin's gap against measurement."}, "notes": ["HSE06 exaggerates a metal's splitting of the spins, and can make a half-metal of one that really has no such gap, or no moments.", "The calculation keeps the crystal's symmetry, so it could miss a gap that needs orbitals or charges to order, or atoms to pair.", "The remaining notes are on the crystal's structure and ground state.", "r²SCAN+U+rVV10 can choose the wrong magnetic order, or give one to a crystal that really has none."], "caution": "The crystal's structure or ground state is in some doubt; see the notes after the results.", "structure": {"cell": {"a": 8.428, "c": 8.98}, "sites": [["K", "4b", 0, 0.5, 0], ["Co", "2a", 0, 0, 0.2017], ["I", "2a", 0, 0, 0.9037], ["I", "8c", 0.2215, 0.2215, 0.2521]], "relaxed_in": "r²SCAN+U+rVV10 (U = 2.3 eV on Co)", "starting_structure": "a guess, made by putting other elements into a known structure and scaling its cell"}, "values": {"band_gap_eV": 0.0, "gap_of_one_spin_eV": 2.64, "sizes_of_the_largest_moments_within_atomic_spheres_μB": {"Co": 2.45, "I": 0.12}}, "ground_state": {"method": "r²SCAN+U+rVV10", "program": "dft", "energy_above_hull_meV_per_atom": 114, "band_gap_eV": 0.0, "band_gap_with_spin_orbit_eV": 0.0, "magnetic_order": "ferromagnetic"}, "notes_on_the_results": {"notes": ["The valence and conduction bands overlap, by at least 0.17 eV.", "It is a half-metal in HSE06: the minority spin has a gap of 2.64 eV, with the Fermi level about 0.4 eV above the gap's lower edge.", "In r²SCAN+U+rVV10 it is a half-metal too.", "The remaining notes are on the crystal's structure and ground state.", "The crystal comes out as a metal with its U, which suits insulators: a U favours moments, and an order of charges or orbitals that would open a gap can be missed.", "Spin–orbit coupling takes the ground state's density of states at the Fermi level from 0.11 to 0.14 per eV per atom."]}, "run_times": {"this_property": ["HSE06 single point with band energies (8 atoms, 4×4×4 k-mesh, bands at 6 k-points, spin-polarised): 2.7 min on 16 vCPUs (Intel Xeon).", "HSE06 single point with band energies (8 atoms, 4×4×4 k-mesh, bands at 6 k-points, spin-polarised): 72 s on 32 vCPUs (Intel Xeon).", "PBEsol+U single point, 2 runs (8 atoms, 2×2×2 k-mesh, spin-polarised): 8 to 13 s each on 4 vCPUs (Intel Xeon).", "PBEsol+U search for the lowest filling of the orbitals (8 atoms, 2×2×2 k-mesh, spin-polarised, light settings): 37 s on 4 vCPUs (Intel Xeon).", "Together these used 85 vCPU-minutes."]}}